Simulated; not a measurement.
{"formula": "LiSrInAs2", "space_group": "C2/m", "property": "orbital make-up of the electronic states", "method": {"name": "r²SCAN+rVV10, with Löwdin's projections of the states", "program": "our DFT code", "known_error": "In our tests on 61 crystals, our DFT code and VASP agreed within 0.05 eV on a centre and 1 point on a share nine times in ten, but another choice of orbitals often changes a share by 10 to 60% of itself, and typically moves a centre by 0.1 eV, or by 0.3 for an early metal's d and 0.7 for a metal's p."}, "notes": ["Our DFT code projects the states on free atoms' orbitals, made orthogonal by Löwdin's method, and our own script averages over energy, so counts and shares are approximate.", "A shell's centre is the mean energy of the middle 80% of its filled states, over all its element's atoms, and its marks are the means around their 10% and 90% points. Its count includes its share of the bonds, so a formally empty shell has one too.", "Energies are from the valence-band top, and states are counted down to −17 eV. A shell may have gaps between its marks, so its centre is a mean and needn't be a level. Weight in a distant band can pull a mark far out, and the centre too.", "The shares of the highest filled and the lowest empty state are means over any states that are degenerate with them. Those within 0.3 eV can differ, since a flatter band nearby can outweigh that state.", "The rest of the states lies in shells that aren't named, such as most elements' outer s, or in no orbital, as between the atoms. Most metals' empty p shells aren't projected on, so their neighbours' counts and shares take in part of that weight.", "The empty d shell of Sr is projected on for the shares, and not for the counts.", "The d shell of Sr is wide enough to take in part of the neighbours' states, so its weight in the filled states can be too high.", "These states are calculated without spin–orbit coupling, which would split In 5p."], "caution": "The crystal's structure or ground state is in some doubt; see the notes after the results.", "structure": {"cell": {"a": 13.321, "b": 4.331, "c": 9.073, "beta": 98.43}, "sites": [["Li", "4i", 0.1761, 0, 0.0601], ["Sr", "4i", 0.1653, 0, 0.6813], ["In", "4i", 0.4388, 0, 0.8121], ["As", "4i", 0.1373, 0, 0.3386], ["As", "4i", 0.3685, 0, 0.0841]], "relaxed_in": "r²SCAN+rVV10", "starting_structure": "a calculated one from the Alexandria database"}, "values": {"filled_shells": {"In 5s": {"electrons_per_atom": 1.1, "centre_eV": -6.2, "lower_mark_eV": -11.1, "upper_mark_eV": -4.2}, "In 5p": {"electrons_per_atom": 1.8, "centre_eV": null, "lower_mark_eV": null, "upper_mark_eV": -1.6}, "As 4s": {"electrons_per_atom": 1.6, "centre_eV": -10.3, "lower_mark_eV": -11.2, "upper_mark_eV": -6.9}, "As 4p": {"electrons_per_atom": 4.4, "centre_eV": -2.06, "lower_mark_eV": -4.5, "upper_mark_eV": -0.8}}, "shares_within_0.3_eV_of_the_valence_band_top_percent": {"As 4p": 90, "Sr 4d": 4, "In 5p": 2, "As 4s": 1, "the rest": 3}, "shares_within_0.3_eV_of_the_conduction_band_bottom_percent": {"As 4p": 23, "As 4s": 21, "In 5s": 16, "In 5p": 10, "Sr 4d": 7, "the rest": 23}, "shares_of_the_highest_filled_state_percent": {"As 4p": 94, "In 5p": 3, "the rest": 2}, "shares_of_the_lowest_empty_state_percent": {"As 4s": 25, "In 5s": 17, "As 4p": 15, "In 5p": 9, "Sr 4d": 6, "the rest": 28}}, "ground_state": {"method": "r²SCAN+rVV10", "program": "our DFT code", "energy_above_hull_meV_per_atom": 81, "magnetic_order": "none"}, "notes_on_the_results": {"notes": ["Part of In 5p lies far down, among the s bands, which pull its lower mark down to −10.4 eV, and can pull its centre too, which comes out at −4.44 eV, so neither is given as a value.", "The remaining notes are on the crystal's structure and ground state.", "The crystal lies 81 meV per atom above another structure of this formula, one from our own calculations in space group P3m1.", "At its size, the gap in r²SCAN+rVV10 is typically 20 to 40% too narrow, by our tests, and can be under half the real one."]}, "run_times": {"this_property": ["Our DFT code, r²SCAN+rVV10 single point with density of states, 2 runs (10 atoms, 196 k-points, 1,372-point k-mesh for the density of states): 40 to 44 s each on 16 vCPUs (Intel Xeon).", "Of these, the runs added for the analysis of the shells (methods run: r²SCAN+rVV10) used 12 vCPU-minutes.", "Of these, the runs added for the analysis of the band edges (methods run: r²SCAN+rVV10) used 11 vCPU-minutes.", "A calculation may also rest on runs that weren't added for it."]}}